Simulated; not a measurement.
{"formula": "RbAl(SO4)2", "space_group": "P-3m1", "property": "infrared spectrum", "method": {"name": "r²SCAN, from the harmonic vibrations at Γ and the Born charges", "program": "dft", "known_error": "In our tests of r²SCAN on 200 measured infrared and Raman lines of 41 crystals, half of the frequencies were within 1.6% and nine in ten within 7%, soft ones worst, but no intensity was compared with a measurement."}, "notes": ["By symmetry, the optical modes are 4A1g + 5Eg, seen in Raman spectra alone; 5A2u + 6Eu, seen in infrared spectra alone; and A1u + A2g, seen in neither.", "Only a few kinds of bond are examined in naming a mode's motion, so it may also stretch others.", "The lines are at their harmonic, transverse frequencies, and a negative one is imaginary. Stability away from Γ wasn't calculated. Intensities are areas, averaged over directions and for a mole of the formula as it's written. A relative one has the largest as 100, and is null where symmetry forbids the line. Brackets give the direction of the field that is absorbed. Only the main shares of the kinetic energy are given.", "The remaining notes are on the crystal's structure and ground state.", "The gap in r²SCAN is typically 20 to 30% too narrow, by our tests."], "caution": "Some of these results are doubtful; see the notes after them.", "values": {"infrared_active_lines": 11, "strongest_line_cm-1": null, "as_calculated_for_the_unstable_structure": {"strongest_line_cm-1": 1150, "its_intensity_km_per_mol": 4126, "total_intensity_km_per_mol": 8486, "highest_polar_longitudinal_frequency_cm-1": 1315, "lines": [{"frequency_cm-1": -139, "symmetry": "A2g", "relative_intensity": null, "raman_active": false, "kinetic_energy": "O 100%", "motion": "turns SO₄ groups"}, {"frequency_cm-1": -95, "symmetry": "Eg", "relative_intensity": null, "raman_active": true, "kinetic_energy": "O 94%", "motion": "turns SO₄ groups"}, {"frequency_cm-1": 78, "symmetry": "Eu (⊥ c)", "relative_intensity": 1, "raman_active": false, "kinetic_energy": "Rb 70%, O 18%"}, {"frequency_cm-1": 88, "symmetry": "A2u (∥ c)", "relative_intensity": 1, "raman_active": false, "kinetic_energy": "Rb 72%, O 19%"}, {"frequency_cm-1": 116, "symmetry": "A1u", "relative_intensity": null, "raman_active": false, "kinetic_energy": "O 100%", "motion": "turns SO₄ groups"}, {"frequency_cm-1": 179, "symmetry": "Eu (⊥ c)", "relative_intensity": 0, "raman_active": false, "kinetic_energy": "O 97%", "motion": "turns SO₄ groups"}, {"frequency_cm-1": 187, "symmetry": "Eg", "relative_intensity": null, "raman_active": true, "kinetic_energy": "O 79%, S 21%", "motion": "shifts SO₄ groups"}, {"frequency_cm-1": 256, "symmetry": "A1g", "relative_intensity": null, "raman_active": true, "kinetic_energy": "O 63%, S 37%", "motion": "shifts SO₄ groups"}, {"frequency_cm-1": 353, "symmetry": "Eu (⊥ c)", "relative_intensity": 45, "raman_active": false, "kinetic_energy": "Al 72%, O 28%", "motion": "stretches Al–O"}, {"frequency_cm-1": 420, "symmetry": "Eu (⊥ c)", "relative_intensity": 2, "raman_active": false, "kinetic_energy": "O 98%", "motion": "bends SO₄ groups"}, {"frequency_cm-1": 458, "symmetry": "Eg", "relative_intensity": null, "raman_active": true, "kinetic_energy": "O 100%", "motion": "bends SO₄ groups"}, {"frequency_cm-1": 482, "symmetry": "A2u (∥ c)", "relative_intensity": 12, "raman_active": false, "kinetic_energy": "Al 85%", "motion": "stretches Al–O"}, {"frequency_cm-1": 573, "symmetry": "A2u (∥ c)", "relative_intensity": 3, "raman_active": false, "kinetic_energy": "O 72%, S 26%", "motion": "bends SO₄ groups"}, {"frequency_cm-1": 597, "symmetry": "A1g", "relative_intensity": null, "raman_active": true, "kinetic_energy": "O 81%, S 19%", "motion": "bends SO₄ groups"}, {"frequency_cm-1": 630, "symmetry": "Eg", "relative_intensity": null, "raman_active": true, "kinetic_energy": "O 66%, S 34%", "motion": "bends SO₄ groups"}, {"frequency_cm-1": 666, "symmetry": "Eu (⊥ c)", "relative_intensity": 0, "raman_active": false, "kinetic_energy": "O 55%, S 32%", "motion": "bends SO₄ groups"}, {"frequency_cm-1": 1101, "symmetry": "Eg", "relative_intensity": null, "raman_active": true, "kinetic_energy": "O 61%, S 39%", "motion": "stretches S–O antisymmetrically"}, {"frequency_cm-1": 1118, "symmetry": "A2u (∥ c)", "relative_intensity": 3, "raman_active": false, "kinetic_energy": "O 97%", "motion": "stretches S–O symmetrically"}, {"frequency_cm-1": 1122, "symmetry": "A1g", "relative_intensity": null, "raman_active": true, "kinetic_energy": "O 99%", "motion": "stretches S–O symmetrically"}, {"frequency_cm-1": 1150, "symmetry": "Eu (⊥ c)", "relative_intensity": 100, "raman_active": false, "kinetic_energy": "O 62%, S 38%", "motion": "stretches S–O antisymmetrically"}, {"frequency_cm-1": 1225, "symmetry": "A2u (∥ c)", "relative_intensity": 39, "raman_active": false, "kinetic_energy": "O 57%, S 43%", "motion": "stretches S–O antisymmetrically"}, {"frequency_cm-1": 1314, "symmetry": "A1g", "relative_intensity": null, "raman_active": true, "kinetic_energy": "O 57%, S 43%", "motion": "stretches S–O antisymmetrically"}]}}, "structure": {"cell": {"a": 4.993, "c": 7.994}, "sites": [["Rb", "1a", 0, 0, 0], ["Al", "1b", 0, 0, 0.5], ["S", "2d", "1/3", "2/3", 0.297], ["O", "2d", "1/3", "2/3", 0.1159], ["O", "6i", 0.1727, 0.8273, 0.359]], "relaxed_in": "r²SCAN", "starting_structure": "a calculated one from the Materials Cloud three-dimensional crystals database, as copied in the data set Massive Atomic Diversity"}, "ground_state": {"method": "r²SCAN", "program": "dft", "energy_above_hull_meV_per_atom": 35, "magnetic_order": "none"}, "notes_on_the_results": {"notes": ["No line or strength counts as a value, since the structure is unstable.", "The Born charges, as means over directions and each element's atoms, are 1.25 for Rb, 3.65 for Al, 3.68 for S and −1.53 for O. A line's dipole needn't follow from the mean Born charges, since their principal values run from −2.95 to −0.93 for O.", "An imaginary frequency means that in r²SCAN the crystal would distort along that vibration. Moving the atoms along the vibration at 139i cm⁻¹ would lower the space group to P-3.", "The remaining notes are on the crystal's structure and ground state.", "The crystal lies 35 meV per atom above another structure of this formula, one from OQMD in space group P-3."]}, "run_times": {"this_property": ["r²SCAN DFPT Γ-point phonons, permittivity and Born charges with their ground state (12 atoms, 75 k-points, further k-points of its own for the field's response): 18 s on 16 vCPUs (AMD EPYC)."]}}